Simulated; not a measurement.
{"formula": "Mg2VO2(BO3)", "space_group": "Pbam", "property": "altermagnetism and spin splitting", "method": {"name": "r²SCAN+U (U = 1 eV on V)", "program": "dft", "known_error": "Its classing of a given order agreed with a second analysis for all 137 antiferromagnets in our tests, so it is as sure as the calculated order and structure."}, "notes": ["These values belong to the calculated collinear order, which may well not be the real one, and another order would have others.", "The remaining notes are on the crystal's structure and ground state.", "In our tests on oxides, the gap in r²SCAN with a U missed measured ones by 0.5 eV on average, and was about as often too wide as too narrow.", "r²SCAN+U can choose the wrong magnetic order, or give one to a crystal that really has none."], "caution": "The crystal's structure or ground state is in some doubt; see the notes after the results.", "values": {"is_altermagnet": false, "largest_spin_moment_within_a_sphere_μB": 1.52, "best_other_order_less_best_altermagnet_meV_per_magnetic_atom": -0.6}, "structure": {"cell": {"a": 9.271, "b": 12.313, "c": 2.992}, "sites": [["Mg", "2a", 0, 0, 0], ["Mg", "2d", 0, 0.5, 0.5], ["Mg", "4g", 0.0022, 0.2814, 0], ["V", "4h", 0.2397, 0.1154, 0.5], ["B", "4h", 0.2253, 0.8606, 0.5], ["O", "4g", 0.1081, 0.1424, 0], ["O", "4g", 0.117, 0.5772, 0], ["O", "4h", 0.1263, 0.3581, 0.5], ["O", "4h", 0.1487, 0.9573, 0.5], ["O", "4h", 0.1486, 0.7638, 0.5]], "relaxed_in": "r²SCAN+U (U = 1 eV on V)", "starting_structure": "a guess, made by putting other elements into another crystal's structure, and relaxing or resizing it with learned potentials"}, "ground_state": {"method": "r²SCAN+U", "program": "dft", "energy_above_hull_meV_per_atom": 0, "magnetic_order": "antiferromagnetic", "kind_of_order_is_decided_in_this_method": false}, "notes_on_the_results": {"notes": ["In the calculated order, spins are parallel out to 2.99 Å, and opposed in all of the V–V pairs at 5.28 Å and in all at 5.60 Å. The real crystal's pattern can be another.", "It isn't an altermagnet, since an inversion takes one spin's atoms to the other's, which makes the two spins' bands the same at every k-point. Of the orders that were searched, the best altermagnet lies 0.6 meV per V higher. That compares the best order of each sort on the structure and k-points of the search's rougher runs, and so leaves out what each gains by relaxing.", "The remaining notes are on the crystal's structure and ground state.", "The magnetic order is undecided, since the lowest states are too close to rank with confidence.", "The gap depends on the order: in r²SCAN+U and on the same k-points, another state, with a net moment of 1.0 μB per formula unit, has a gap that is 0.10 eV narrower."]}}